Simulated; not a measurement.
{"formula": "Sr2FeTaO6", "space_group": "Fm-3m", "property": "phonon spectrum", "method": {"name": "harmonic phonons by finite displacements in r²SCAN+U", "program": "Our DFT code for the forces and phonopy 4.13 for the interpolation, with our own scripts for the force constants and sums", "known_error": "In our tests of r²SCAN, 11 of 136 crystals with a measured structure had an imaginary mode, and in 7 crystals whose lowest mode was at 20i to 73i cm⁻¹, VASP's lay within 9 cm⁻¹ of it."}, "notes": ["The force constants are from frozen waves at 4 distinct wavevectors, on a superlattice that is at least 11 Å across.", "Its magnetic state has less symmetry than its space group, as has any distortion that comes with it, which can split modes, and where it makes two kinds of one named point, the softer is listed.", "The LO–TO splitting is from Born charges and ε∞ found by perturbation theory in our DFT code with PBEsol+U, on the crystal as relaxed in PBEsol+U, with a U of 3.5 eV on Fe, so the longitudinal modes and the highest frequency are less sure than the rest.", "The zone's boundary is listed only where a wave doubles the cell.", "The dispersion's lines are in the reciprocal axes of the conventional cell, and run from Γ up to the wave that doubles the primitive cell. A point with * is interpolated, which is least sure for the lowest branches, and can make a real mode imaginary. At ζ = 0 the longitudinal modes have their shift for that direction. The moments make some equivalent directions unlike. Each line is only one of those, and its indices don't say which.", "A negative frequency is an imaginary one.", "The values leave out spin–orbit coupling.", "The remaining notes are on the crystal's structure and ground state.", "In our tests on oxides, the gap in r²SCAN with a U missed measured ones by 0.5 eV on average, and was about as often too wide as too narrow.", "r²SCAN+U can choose the wrong magnetic order, or give one to a crystal that really has none."], "caution": "Some of these results are doubtful; see the notes after them.", "structure": {"cell": {"a": 7.959}, "sites": [["Sr", "8c", 0.25, 0.25, 0.25], ["Fe", "4a", 0, 0, 0], ["Ta", "4b", 0.5, 0.5, 0.5], ["O", "24e", 0.252, 0, 0]], "relaxed_in": "r²SCAN+U (U = 2.5 eV on Fe)", "starting_structure": "a calculated one from the Materials Project"}, "values": {"has_imaginary_modes": true, "most_imaginary_frequency_cm-1": -121, "most_imaginary_at": "Γ", "highest_frequency_cm-1": 865, "optical_frequencies_at_gamma_cm-1": [-121, -121, -121, 106, 106, 106, 118, 118, 118, 213, 213, 217, 218, 220, 220, 304, 304, 304, 420, 420, 420, 582, 582, 595, 595, 595, 865], "frequencies_at_zone_boundary_cm-1": {"X": [-98, 86, 86, 93, 93, 93, 120, 120, 133, 164, 218, 221, 233, 234, 236, 257, 262, 262, 331, 331, 371, 371, 442, 446, 571, 581, 581, 593, 778, 832], "L": [82, 82, 93, 100, 100, 111, 119, 119, 130, 138, 138, 151, 187, 238, 238, 272, 274, 274, 337, 337, 374, 374, 425, 447, 542, 542, 630, 630, 793, 843]}, "dispersion_cm-1": {"(ζ, 0, 0)": {"ζ = 0": [-121, -121, -121, 0, 0, 0, 106, 106, 118, 118, 118, 139, 213, 215, 218, 220, 220, 304, 304, 304, 414, 420, 420, 420, 582, 582, 595, 595, 745, 865], "ζ = 1/2*": [-110, 70, 70, 102, 102, 106, 108, 108, 120, 120, 120, 165, 218, 222, 239, 248, 254, 254, 308, 309, 405, 405, 427, 433, 572, 590, 590, 590, 769, 854], "ζ = 1": [-98, 86, 86, 93, 93, 93, 120, 120, 133, 164, 218, 221, 233, 234, 236, 257, 262, 262, 331, 331, 371, 371, 442, 446, 571, 581, 581, 593, 778, 832]}, "(ζ, ζ, 0)": {"ζ = 0": [-121, -121, -121, 0, 0, 0, 106, 106, 118, 118, 118, 139, 213, 214, 218, 220, 220, 304, 304, 304, 414, 420, 420, 420, 582, 582, 595, 595, 745, 865], "ζ = 1/2*": [77, 84, 91, 96, 104, 106, 120, 122, 124, 136, 138, 168, 196, 249, 254, 256, 261, 298, 308, 309, 373, 389, 436, 440, 539, 584, 586, 629, 786, 843], "ζ = 1": [-98, 86, 86, 93, 93, 93, 120, 120, 133, 164, 218, 221, 233, 234, 236, 257, 262, 262, 331, 331, 371, 371, 442, 446, 571, 581, 581, 593, 778, 832]}, "(ζ, ζ, ζ)": {"ζ = 0": [-121, -121, -121, 0, 0, 0, 106, 106, 118, 118, 118, 139, 213, 216, 218, 220, 220, 304, 304, 304, 414, 420, 420, 420, 582, 582, 595, 595, 745, 865], "ζ = 1/4*": [-62, -25, -25, 61, 61, 104, 111, 111, 113, 119, 119, 138, 201, 226, 228, 266, 267, 292, 292, 292, 408, 408, 418, 435, 558, 558, 617, 617, 765, 858], "ζ = 1/2": [82, 82, 93, 100, 100, 111, 119, 119, 130, 138, 138, 151, 187, 238, 238, 272, 274, 274, 337, 337, 374, 374, 425, 447, 542, 542, 630, 630, 793, 843]}}, "density_of_states": {"bin_width_cm-1": 50, "percent_of_modes": [1, 13, 18, 7, 10, 9, 7, 5, 8, 0, 2, 7, 5, 0, 0, 3, 3, 1], "percent_imaginary": 1.9}, "mean_frequency_cm-1": null, "zero_point_energy_meV_per_atom": null, "vibrational_entropy_J_per_K_mol_atoms": null, "isochoric_heat_capacity_J_per_K_mol_atoms": null}, "ground_state": {"method": "r²SCAN+U", "program": "our DFT code", "energy_above_hull_meV_per_atom": 7, "magnetic_order": "antiferromagnetic"}, "notes_on_the_results": {"notes": ["There are imaginary modes at 2 of the 4 wavevectors that were calculated. The lowest calculated mode is 121i cm⁻¹ at Γ. It has 100% of its kinetic energy on O. O moves furthest. So the crystal would distort at 0 K, unless zero-point motion prevents it. Heat can make such a structure stable, which harmonic phonons can't show.", "The optical frequencies at Γ are without the shift of the longitudinal modes, which takes none above the highest.", "The sums over the modes don't count as values, since they need every mode to be real. With every imaginary mode, which is 1.9% of all, taken as a real one of the same size, the sums over the zone give a mean frequency of 303 cm⁻¹, a zero-point energy of 56.3 meV per atom, and at 298 K an entropy of 24.7 and a heat capacity of 20.2 J/(K·mol of atoms). The lowest gap in the spectrum runs from 447 to 538 cm⁻¹.", "The forces are those of its calculated antiferromagnetic order at 0 K.", "The remaining notes are on the crystal's structure and ground state.", "The crystal lies 7 meV per atom above another structure of this formula, one from the Materials Project in space group P2_1/c."]}, "run_times": {"this_property": ["Our DFT code, r²SCAN+U single point (20 atoms, 64 k-points, spin-polarised): 36 s on 4 vCPUs (Intel Xeon).", "Our DFT code, r²SCAN+U single point, 34 runs (spin-polarised): from 13 s (20 atoms, 64 k-points) to 1.7 min (40 atoms, 32 k-points) on 16 vCPUs, summing to 27 min.", "Our DFT code, PBEsol+U single point, 2 runs (20 atoms, spin-polarised): 11 s (32 k-points) and 33 s (196 k-points) on 4 vCPUs (Intel Xeon).", "Our DFT code, PBEsol+U relaxation (20 atoms, 32 k-points, spin-polarised, 5 steps): 25 s on 4 vCPUs (Intel Xeon).", "Our DFT code, PBEsol+U single point with band energies, 2 runs (20 atoms, 196 k-points, spin-polarised): 7 s (bands at 8 k-points) and 12 s (bands at 46 k-points) on 16 vCPUs (AMD EPYC).", "Our DFT code, PBEsol+U DFPT permittivity and Born charges with their ground state (20 atoms, 64 k-points, further k-points of its own for the field's response, spin-polarised): 69 s on 16 vCPUs (Intel Xeon).", "phonopy, phonon spectrum and thermal properties from given force constants (10 atoms): 6 s on 4 vCPUs (AMD EPYC).", "phonopy, phonon density of states from given force constants (10 atoms): 3 s on 4 vCPUs (AMD EPYC).", "phonopy, phonon dispersion from given force constants (10 atoms): 2 s on 4 vCPUs (AMD EPYC).", "Together these used 7.6 vCPU-hours."]}}